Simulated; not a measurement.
{"formula": "Li6CoCl8", "space_group": "Fm-3m", "property": "altermagnetism and spin splitting", "method": {"name": "r²SCAN+U (U = 2.3 eV on Co)", "program": "dft", "known_error": "Its classing of a given order agreed with a second analysis for all 137 antiferromagnets in our tests, so it is as sure as the calculated order and structure."}, "notes": ["These values belong to the calculated collinear order, which may well not be the real one, and another order would have others.", "The remaining notes are on the crystal's structure and ground state.", "In our tests on five chlorides and bromides, the gap in r²SCAN with a U was up to 1.5 eV too narrow.", "r²SCAN+U can choose the wrong magnetic order, or give one to a crystal that really has none."], "values": {"is_altermagnet": false, "largest_spin_moment_within_a_sphere_μB": 2.68}, "structure": {"cell": {"a": 10.231}, "sites": [["Li", "24d", 0, 0.25, 0.25], ["Co", "4a", 0, 0, 0], ["Cl", "8c", 0.25, 0.25, 0.25], ["Cl", "24e", 0.2402, 0, 0]], "relaxed_in": "r²SCAN+U (U = 2.3 eV on Co)", "starting_structure": "a measured one from the Crystallography Open Database"}, "ground_state": {"method": "r²SCAN+U", "program": "dft", "energy_above_hull_meV_per_atom": 0, "magnetic_order": "antiferromagnetic"}, "notes_on_the_results": {"notes": ["In the calculated order, spins are opposed in 2/3 of the Co–Co pairs at 7.23 Å and in 2/3 at 7.24 Å. The real crystal's pattern can be another.", "It isn't an altermagnet, since a translation takes one spin's atoms to the other's, which makes the two spins' bands the same at every k-point. None of the orders that were searched is one.", "The remaining notes are on the crystal's structure and ground state.", "The spins lie 7.2 Å or more apart and hardly couple, so they would be paramagnetic at all but the lowest temperatures."]}}